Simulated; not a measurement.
{"formula": "Fe2Co", "space_group": "C2/m", "property": "electric field gradients and quadrupole couplings", "method": {"name": "r²SCAN", "program": "dft", "known_error": "In our tests on 74 crystals, none a known magnet or with a U, 83 quadrupole couplings lay typically 10% from the measured ones, but small ones can be far off, and in four salts with nearly degenerate d orbitals Fe's Mössbauer splittings were mostly 1.6 to 3 times too large."}, "notes": ["The gradients are for atoms at rest. Vzz is the tensor's principal value of largest size. A coupling is the size of eQVzz/h, for the isotope's tabulated quadrupole moment Q (Stone, IAEA, INDC(NDS)-0833, 2021). A site's number counts its element's sites in the structure's order.", "The gradients are those of the magnetic state, whose order, uneven filling of the orbitals or slight distortion can give a site a gradient or an asymmetry that the structure's symmetry forbids. Where it makes a site's atoms differ, the largest is given. An NQR line leaves out the hyperfine field of that order, which would split it.", "The remaining notes are on the crystal's structure and ground state.", "r²SCAN puts the magnetic metals Cr, Fe and Co too low in energy beside many of their compounds, so one that has been made can seem unstable, most of all where that element is among its competing phases.", "r²SCAN can give a metal moments that are too large, or that the real one lacks, and can choose the wrong order."], "caution": "Some of these results are doubtful; see the notes after them.", "structure": {"cell": {"a": 8.999, "b": 2.838, "c": 5.688, "beta": 108.7}, "sites": [["Fe", "2a", 0, 0, 0], ["Fe", "2c", 0, 0, 0.5], ["Fe", "4i", 0.3297, 0, 0.1693], ["Co", "4i", 0.334, 0, 0.6657]], "relaxed_in": "r²SCAN", "starting_structure": "a calculated one from the Alexandria database"}, "values": {"sites": {"Fe1": {"Vzz_1e21_V_per_m2": -1.27, "asymmetry": 0.46}, "Fe2": {"Vzz_1e21_V_per_m2": 2.41, "asymmetry": 0.39}, "Fe3": {"Vzz_1e21_V_per_m2": 1.54, "asymmetry": 0.01}, "Co": {"Vzz_1e21_V_per_m2": -1.35, "asymmetry": 0.01, "Vzz_axis": "at 36° to its shortest bond (to Fe)", "isotope": "59Co", "quadrupole_coupling_size_MHz": 13.7, "highest_NQR_line_MHz": 2.93}}}, "ground_state": {"method": "r²SCAN", "program": "dft", "energy_above_hull_meV_per_atom": 34, "magnetic_order": "ferromagnetic"}, "notes_on_the_results": {"notes": ["By Löwdin's projections, Co's d orbitals hold 7.75 electrons, and dxy + dx²−y² − (dxz + dyz)/2 − dz² is −0.04, with z along the axis of Vzz. These counts move charge from anions to cations, so they compare only between sites with like neighbours, and to about 0.03 electron. A positive imbalance makes Vzz more positive, but uneven p orbitals, which aren't counted, often outweigh it.", "At Fe1, Fe2 and Fe3, a coarser mesh of k-points may change the gradient by up to a quarter, or by 0.04 × 10²¹ V/m² where it is small.", "The remaining notes are on the crystal's structure and ground state.", "Another structure of this formula, one from Alexandria in space group Cmmm, lies 32 meV per atom below the crystal."]}, "run_times": {"this_property": ["r²SCAN single point with electric field gradients, 2 runs (6 atoms, spin-polarised): 2.0 min (2,880 k-points) and 3.0 min (5,880 k-points) on 16 vCPUs (Intel Xeon).", "r²SCAN single point (6 atoms, 1,152 k-points, spin-polarised): 2.0 min on 16 vCPUs (Intel Xeon).", "Together these used 1.9 vCPU-hours."]}}